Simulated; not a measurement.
{"formula": "Co(C4H6N8)(N3)2", "space_group": "P-1", "property": "altermagnetism and spin splitting", "method": {"name": "r²SCAN+rVV10", "program": "dft", "known_error": "Its classing of a given order agreed with a second analysis for all 137 antiferromagnets in our tests, so it is as sure as the calculated order and structure."}, "notes": ["The remaining notes are on the crystal's structure and ground state.", "r²SCAN makes azides too stable beside N₂. So an azide can seem stable though the real one would release energy by giving off N₂.", "Without a U, the gap in r²SCAN+rVV10 of a compound with moments on an open d shell can be several times too narrow.", "r²SCAN+rVV10 can choose the wrong magnetic order, or give one to a crystal that really has none."], "structure": {"cell": {"a": 5.238, "b": 5.933, "c": 8.521, "alpha": 70.73, "beta": 89.6, "gamma": 83.48}, "sites": [["Co", "1a", 0, 0, 0], ["C", "2i", 0.069, 0.3762, 0.5089], ["C", "2i", 0.0856, 0.2375, 0.2589], ["N", "2i", 0.0323, 0.7094, 0.6165], ["N", "2i", 0.0853, 0.8356, 0.8206], ["N", "2i", 0.2704, 0.2469, 0.8979], ["N", "2i", 0.2805, 0.7467, 0.6204], ["N", "2i", 0.292, 0.7667, 0.1642], ["N", "2i", 0.3096, 0.8221, 0.7439], ["N", "2i", 0.4892, 0.2354, 0.8692], ["H", "2i", 0.0376, 0.2512, 0.6314], ["H", "2i", 0.2742, 0.3823, 0.4891], ["H", "2i", 0.2866, 0.2457, 0.2315]], "relaxed_in": "r²SCAN+rVV10", "starting_structure": "a measured one from the Crystallography Open Database"}, "values": {"is_altermagnet": false, "largest_spin_moment_within_a_sphere_μB": 2.46}, "ground_state": {"method": "r²SCAN+rVV10", "program": "dft", "energy_above_hull_meV_per_atom": 369, "magnetic_order": "antiferromagnetic"}, "notes_on_the_results": {"notes": ["In the calculated order, spins are opposed in all of the Co–Co pairs at 5.24 Å and in all at 5.93 Å. The real crystal's pattern can be another.", "It isn't an altermagnet, since a translation takes one spin's atoms to the other's, which makes the two spins' bands the same at every k-point. None of the orders that were searched is one.", "The remaining notes are on the crystal's structure and ground state.", "Its volume ends 6% smaller than in the measured structure from which it began. The calculation leaves out thermal and zero-point expansion."]}}